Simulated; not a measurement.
{"formula": "Sm3BeCrS7", "space_group": "P6_3", "property": "lattice thermal conductivity", "of": {"temperature_K": 600}, "method": {"name": "the phonons' Boltzmann equation with three-phonon, four-phonon and isotope scattering but none by spins, and wave-like tunnelling between branches, on forces from r²SCAN", "program": "Our DFT code, phono3py 4.13 and FourPhonon 1.3, with our own scripts for the force constants", "known_error": "In our test of r²SCAN near 300 K on 44 crystals that are bonded in three dimensions, it lay typically 13% above single crystals' measured values and 50% above polycrystals', and one in ten was off by a factor of 2. None of those was a metal or a magnet, or held hydrogen."}, "notes": ["The crystal is taken as perfectly ordered, and any mixing of its elements on one kind of site, as in a solid solution, would usually lower the conductivity, and greatly if their masses differ widely.", "The conductivity is a mean over directions, for the perfect lattice as it is at 0 K, whether or not that survives to this temperature.", "The force constants were fitted to the forces in 58 randomly displaced supercells, with Born charges found by perturbation theory in our DFT code with PBEsol+U, on the crystal as relaxed in that, with a U of 2.8 eV on Cr.", "The forces are those of the antiferromagnetic state that was calculated, at 0 K. Heat that the spins carry is left out, and so is their scattering of phonons. That scattering would lower the lattice's part, above all where the spins are disordered. In our test at 300 K, MnF₂, MnO and MnTe, and NiO and Fe₂O₃ with a U, came out at 0.7 to 1.4 times their measured conductivities, but Cr₂O₃ at 3.4 times.", "The strongest bonds set the cubic forces' share, which says little of a loosely held atom.", "The carriers' medians are weighted by the heat that each mode carries, and that of the free path needn't be the product of the other two. These medians follow whichever modes still carry the heat, so more scattering can raise them.", "Branches are counted from the lowest at each wavevector.", "The phonons' mesh has 225 wavevectors, and a listed mode's share of the heat is that of all its equivalent wavevectors together. The modes nearest Γ also stand for the longer waves that the mesh misses, so their shares, and those of the lowest frequencies, depend on the mesh.", "Tunnelling between branches is in the conductivity, and is left out of the shares of the heat and of the medians.", "The 4f levels of Sm, which scatter phonons and hold heat in a real crystal, are left out.", "An element's sites are numbered in the order in which the structure lists them.", "The heat capacity and the diffusivity too are the vibrations' alone.", "Wavevectors q are in the reciprocal axes of the conventional cell.", "Our tests of these vibrations against measurement had no crystal with a partly filled 4f shell in the core.", "The remaining notes are on the crystal's structure and ground state.", "Sm is calculated as trivalent, with its 4f electrons held in the core, so their moment and levels are left out. Its PAW file is pslibrary's, regenerated with an added f projector that was set by agreement with VASP.", "Sm's empty 4f level may really lie below the conduction band, and narrow the gap.", "r²SCAN can choose the wrong magnetic order, or give one to a crystal that really has none."], "caution": "The crystal's structure or ground state is in some doubt; see the notes after the results.", "structure": {"cell": {"a": 9.753, "c": 6.05}, "sites": [["Sm", "6c", 0.1538, 0.3934, 0], ["Be", "2b", "1/3", "2/3", 0.413], ["Cr", "2a", 0, 0, 0.322], ["S", "2b", "1/3", "2/3", 0.7608], ["S", "6c", 0.0906, 0.223, 0.5779], ["S", "6c", 0.1032, 0.58, 0.2832]], "relaxed_in": "r²SCAN", "starting_structure": "a calculated one from the Materials Project"}, "values": {"conductivity_W_per_m_K": 1.3, "conductivity_by_axis_W_per_m_K": {"a": 1.0, "b": 1.0, "c": 2.0}, "isotopically_pure_conductivity_W_per_m_K": 1.3, "conductivity_in_100_nm_grains_W_per_m_K": 1.1, "conductivity_by_axis_within_one_100_nm_grain_W_per_m_K": {"a": 0.82, "b": 0.82, "c": 1.6}, "frequency_below_which_heat_is_carried_in_100_nm_grains_cm-1": {"50%": 46, "90%": 174}, "percent_of_heat_by_the_lowest_three_branches_in_100_nm_grains": 65, "lattice_thermal_diffusivity_mm2_per_s": 0.69, "isochoric_heat_capacity_MJ_per_m3_K": 1.93, "heat_carriers": {"median_free_path_nm": 22, "median_speed_km_per_s": 2.4, "median_lifetime_ps": 7.3, "percent_of_heat_capacity_that_carries_half_the_heat": 0.39}, "frequency_below_which_heat_is_carried_cm-1": {"50%": 39, "90%": 156}, "percent_of_heat_by_frequency_cm-1": {"0 to 25": 15, "25 to 50": 52, "50 to 75": 11, "75 to 100": 4, "100 to 125": 4, "125 to 150": 3, "150 to 175": 4, "175 to 200": 2, "200 to 225": 1, "over 225": 4}, "percent_of_heat_by_branch": {"1": 26, "2": 24, "3": 24, "4": 1, "5": 1, "6": 1, "7 to 72": 23}, "modes_that_carry_the_most_heat": [{"branch": 3, "at": "q = (0, 0, 1/9)", "equivalent_wavevectors": 2, "frequency_cm-1": 29, "speed_km_per_s": 4.7, "lifetime_ps": 44, "percent_of_heat": 10.3}, {"branch": 1, "at": "q = (1/5, 0, 1/9)", "equivalent_wavevectors": 12, "frequency_cm-1": 26, "speed_km_per_s": 2.4, "lifetime_ps": 17, "percent_of_heat": 6.5}, {"branch": 3, "at": "q = (1/5, 0, 1/9)", "equivalent_wavevectors": 12, "frequency_cm-1": 46, "speed_km_per_s": 3.8, "lifetime_ps": 7.0, "percent_of_heat": 6.4}, {"branch": 1, "at": "q = (1/5, 0, 0)", "equivalent_wavevectors": 6, "frequency_cm-1": 22, "speed_km_per_s": 2.6, "lifetime_ps": 22, "percent_of_heat": 6.0}, {"branch": 2, "at": "q = (1/5, 0, 1/9)", "equivalent_wavevectors": 12, "frequency_cm-1": 28, "speed_km_per_s": 2.6, "lifetime_ps": 13, "percent_of_heat": 5.5}, {"branch": 3, "at": "q = (1/5, 0, 0)", "equivalent_wavevectors": 6, "frequency_cm-1": 36, "speed_km_per_s": 3.8, "lifetime_ps": 9.3, "percent_of_heat": 5.4}, {"branch": 2, "at": "q = (1/5, 0, 0)", "equivalent_wavevectors": 6, "frequency_cm-1": 23, "speed_km_per_s": 2.8, "lifetime_ps": 16, "percent_of_heat": 5.3}, {"branch": 1, "at": "q = (1/5, 0, 2/9)", "equivalent_wavevectors": 12, "frequency_cm-1": 38, "speed_km_per_s": 2.4, "lifetime_ps": 8.0, "percent_of_heat": 2.2}], "heat_capacity_weighted_anharmonic_linewidth_percent_of_frequency": 3.6, "cubic_forces_at_classical_thermal_displacements_percent_of_harmonic": 25, "four_phonon_percent_of_heat_carrying_phonons_scattering": 8, "tunnelling_percent_of_conductivity": 20}, "ground_state": {"method": "r²SCAN", "program": "our DFT code", "energy_above_hull_meV_per_atom": 34, "magnetic_order_without_4f_moments": "antiferromagnetic"}, "notes_on_the_results": {"notes": ["The conductivity would be 7% higher without four-phonon scattering, and unchanged in the relaxation-time approximation.", "Our own correction for the longest sound waves, which phono3py's mesh samples poorly, gives 15% of the conductivity.", "The grains' walls are taken to scatter every phonon. The conductivity in grains includes 0.27 W/(m K) of tunnelling, which was calculated again with the walls' scattering added to the modes' widths. The values by axis within one grain include tunnelling.", "Tunnelling isn't calculated again for the mean values without four-phonon scattering and with one isotope of each element, but is held at 0.27 W/(m K).", "By the fitted force constants, the lowest optical mode at Γ is 55 cm⁻¹, moving the atoms mostly perpendicular to c, with 86% of its kinetic energy on Sm and 13% on S; and the lowest mode of the waves that double the cell, at M, is 44 cm⁻¹, moving the atoms mostly perpendicular to c, with 79% of its kinetic energy on Sm and 20% on S (12% on S3). A mode can be low because its atoms are heavy, so these shares needn't show which atom is held most loosely.", "A separate calculation of its harmonic spectrum, by frozen waves, found no imaginary mode at its own wavevectors.", "The remaining notes are on the crystal's structure and ground state.", "Without a U, the gap in r²SCAN of a compound with moments on an open d shell can be several times too narrow."]}, "run_times": {"this_property": ["Drawing of randomly displaced supercells: 2 s on 4 vCPUs (AMD EPYC).", "Our DFT code, r²SCAN single point, 62 runs (spin-polarised): from 17 s (72 atoms, 3 k-points) to 2.3 min (120 atoms, 12 k-points) on 16 vCPUs (AMD EPYC), summing to 39 min.", "Our DFT code, PBEsol+U single point (24 atoms, 36 k-points, spin-polarised): 59 s on 4 vCPUs (AMD EPYC).", "Our DFT code, PBEsol+U single point (24 atoms, 96 k-points, spin-polarised): 25 s on 16 vCPUs (AMD EPYC).", "Our DFT code, PBEsol+U relaxation (24 atoms, 36 k-points, spin-polarised, 7 steps): 95 s on 16 vCPUs (AMD EPYC).", "Our DFT code, PBEsol+U single point with band energies, 3 runs (24 atoms, 96 k-points, spin-polarised): from 32 s (bands at 9 k-points) to 61 s (bands at 59 k-points) on 16 vCPUs (AMD EPYC), summing to 2.1 min.", "Our DFT code, PBEsol+U DFPT permittivity and Born charges with their ground state (24 atoms, 80 k-points, 288-point k-mesh for the field's response in a reduced basis, spin-polarised): 15 min on 32 vCPUs (AMD EPYC).", "phono3py and FourPhonon, phonon Boltzmann transport with three-phonon scattering and randomly sampled four-phonon processes, after a fit of force constants to given forces (24 atoms, 225 three-phonon q-points): 3.1 min on 16 vCPUs (AMD EPYC).", "Together these used 20 vCPU-hours."]}}